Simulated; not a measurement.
{"series": "Wet etching by water, with 4 further water molecules: Si–OSiH₃, with OH or F on the centre", "what_changes": "the number of F groups on the centre", "about": "These values are gathered from the members' own records, and the series may have further members that aren't given here. A pair of members is compared in the methods that have both. The methods disagree on it if two put it in opposite orders, each by more than any stated margin, and it's otherwise too close to tell if one is within that margin. Signs are counted likewise. A percentage is null where the mean size is within the margin. Agreement between methods doesn't show that they're right.", "quantities": [{"quantity": "the free-energy barrier at 25 °C, in kJ/mol, as the largest rise from the separate reactants, their complex or an intermediate", "methods_and_checks": ["Each cluster is a free molecule, whose name gives the bond that breaks after a dash, or as atoms 1 and 2 of its SMILES, and one step's rate isn't a film's etch rate. The functionals' values are def2-TZVPD single points by PySCF 2.15.1, in SMD water unless another continuum is named, on B3LYP-D4's structures, which a learned potential proposed, and with B3LYP-D4's vibrations. Any CCSD(T) is Psi4 1.11's DLPNO, with MP2's correction to the basis limit and ωB97M-V's solvation. The separate reactants are the cluster alone, and the etchant with its waters, each at 1 mol/L but for water, which is pure. Every method's barrier is along the path whose top is the lowest found by ωB97M-V, though it may start from a minimum beside that path, and every method's highest free energy is on that same path, which needn't be the lowest by the other methods. These calculations missed their check against measurements. ωB97M-V's barriers are 13 kJ/mol (17%) off on average for molecules in water, and order 49 of 53 clearly different pairs rightly, but its differences are about as far off as the measured ones are large. Against films' etch rates it's 27 kJ/mol (30%) off for Si, Ge and their compounds, and 44 (54%) too low for metals' oxides. It orders only 24 of 35 clear pairs of films rightly, and wrongly makes nitride faster than silica in dilute HF, and Ge slower than Si in H₂O₂."], "members": [{"member": "Si(OH)₃–OSiH₃", "note": "Associative.", "ωB97M-V": 85.3, "PBE0-D3(BJ)": 80.2, "r²SCAN-D4": 69.5, "LC-ωPBE-D3(BJ)": 83.2, "ωB97M-V in C-PCM": 99.0}, {"member": "Si(OH)₂F–OSiH₃", "note": "Associative.", "ωB97M-V": 55.4, "PBE0-D3(BJ)": 56.4, "r²SCAN-D4": 49.1, "LC-ωPBE-D3(BJ)": 56.5, "ωB97M-V in C-PCM": 63.0}, {"member": "Si(OH)F₂–OSiH₃", "note": "Associative.", "ωB97M-V": 43.7, "PBE0-D3(BJ)": 42.7, "r²SCAN-D4": 33.9, "LC-ωPBE-D3(BJ)": 43.6, "CCSD(T)": 57.0, "ωB97M-V in C-PCM": 55.0}, {"member": "SiF₃–OSiH₃", "note": "Associative.", "ωB97M-V": 32.4, "PBE0-D3(BJ)": 36.6, "r²SCAN-D4": 30.5, "LC-ωPBE-D3(BJ)": 38.3, "CCSD(T)": 40.8, "ωB97M-V in C-PCM": 39.6}], "agreement": {"margin": 4.0, "all methods": {"on_each_member's_sign": {"agree": 4, "disagree": 0}, "on_each_pair's_order": {"agree": 5, "disagree": 0, "too_close_to_tell": 1}}, "PBE0-D3(BJ) against ωB97M-V": {"on_each_member's_sign": {"agree": 4, "disagree": 0}, "on_each_pair's_order": {"agree": 6, "disagree": 0}, "mean_difference": -0.225, "mean_absolute_difference_as_percent_of_the_mean_size": 5.2, "mean_absolute_difference_in_changes_between_members_as_percent_of_their_mean_size": 17.5}, "r²SCAN-D4 against ωB97M-V": {"on_each_member's_sign": {"agree": 4, "disagree": 0}, "on_each_pair's_order": {"agree": 5, "disagree": 0, "too_close_to_tell": 1}, "mean_difference": -8.45, "mean_absolute_difference_as_percent_of_the_mean_size": 15.6, "mean_absolute_difference_in_changes_between_members_as_percent_of_their_mean_size": 26.5}, "LC-ωPBE-D3(BJ) against ωB97M-V": {"on_each_member's_sign": {"agree": 4, "disagree": 0}, "on_each_pair's_order": {"agree": 6, "disagree": 0}, "mean_difference": 1.2, "mean_absolute_difference_as_percent_of_the_mean_size": 4.2, "mean_absolute_difference_in_changes_between_members_as_percent_of_their_mean_size": 14.8}, "ωB97M-V in C-PCM against ωB97M-V": {"on_each_member's_sign": {"agree": 4, "disagree": 0}, "on_each_pair's_order": {"agree": 6, "disagree": 0}, "mean_difference": 9.95, "mean_absolute_difference_as_percent_of_the_mean_size": 18.4, "mean_absolute_difference_in_changes_between_members_as_percent_of_their_mean_size": 13.6}, "CCSD(T) against ωB97M-V": {"on_each_member's_sign": {"agree": 2, "disagree": 0}, "on_each_pair's_order": {"agree": 1, "disagree": 0}, "mean_difference": 10.8, "mean_absolute_difference_as_percent_of_the_mean_size": 28.5, "mean_absolute_difference_in_changes_between_members_as_percent_of_their_mean_size": 43.4}}}, {"quantity": "the path's highest free energy above the separate reactants at 25 °C, in kJ/mol", "methods_and_checks": ["Each cluster is a free molecule, whose name gives the bond that breaks after a dash, or as atoms 1 and 2 of its SMILES, and one step's rate isn't a film's etch rate. The functionals' values are def2-TZVPD single points by PySCF 2.15.1, in SMD water unless another continuum is named, on B3LYP-D4's structures, which a learned potential proposed, and with B3LYP-D4's vibrations. Any CCSD(T) is Psi4 1.11's DLPNO, with MP2's correction to the basis limit and ωB97M-V's solvation. The separate reactants are the cluster alone, and the etchant with its waters, each at 1 mol/L but for water, which is pure. Every method's barrier is along the path whose top is the lowest found by ωB97M-V, though it may start from a minimum beside that path, and every method's highest free energy is on that same path, which needn't be the lowest by the other methods. These calculations missed their check against measurements. ωB97M-V's barriers are 13 kJ/mol (17%) off on average for molecules in water, and order 49 of 53 clearly different pairs rightly, but its differences are about as far off as the measured ones are large. Against films' etch rates it's 27 kJ/mol (30%) off for Si, Ge and their compounds, and 44 (54%) too low for metals' oxides. It orders only 24 of 35 clear pairs of films rightly, and wrongly makes nitride faster than silica in dilute HF, and Ge slower than Si in H₂O₂."], "members": [{"member": "Si(OH)₃–OSiH₃", "ωB97M-V": 85.3, "PBE0-D3(BJ)": 80.2, "r²SCAN-D4": 69.5, "LC-ωPBE-D3(BJ)": 83.2, "ωB97M-V in C-PCM": 99.0}, {"member": "Si(OH)₂F–OSiH₃", "ωB97M-V": 55.4, "PBE0-D3(BJ)": 56.4, "r²SCAN-D4": 49.1, "LC-ωPBE-D3(BJ)": 56.5, "ωB97M-V in C-PCM": 63.0}, {"member": "Si(OH)F₂–OSiH₃", "ωB97M-V": 43.7, "PBE0-D3(BJ)": 42.7, "r²SCAN-D4": 33.9, "LC-ωPBE-D3(BJ)": 43.6, "CCSD(T)": 57.0, "ωB97M-V in C-PCM": 55.0}, {"member": "SiF₃–OSiH₃", "ωB97M-V": 32.4, "PBE0-D3(BJ)": 36.6, "r²SCAN-D4": 29.0, "LC-ωPBE-D3(BJ)": 38.3, "CCSD(T)": 40.8, "ωB97M-V in C-PCM": 39.6}], "agreement": {"margin": 4.0, "all methods": {"on_each_member's_sign": {"agree": 4, "disagree": 0}, "on_each_pair's_order": {"agree": 6, "disagree": 0}}, "PBE0-D3(BJ) against ωB97M-V": {"on_each_member's_sign": {"agree": 4, "disagree": 0}, "on_each_pair's_order": {"agree": 6, "disagree": 0}, "mean_difference": -0.225, "mean_absolute_difference_as_percent_of_the_mean_size": 5.2, "mean_absolute_difference_in_changes_between_members_as_percent_of_their_mean_size": 17.5}, "r²SCAN-D4 against ωB97M-V": {"on_each_member's_sign": {"agree": 4, "disagree": 0}, "on_each_pair's_order": {"agree": 6, "disagree": 0}, "mean_difference": -8.82, "mean_absolute_difference_as_percent_of_the_mean_size": 16.3, "mean_absolute_difference_in_changes_between_members_as_percent_of_their_mean_size": 23.9}, "LC-ωPBE-D3(BJ) against ωB97M-V": {"on_each_member's_sign": {"agree": 4, "disagree": 0}, "on_each_pair's_order": {"agree": 6, "disagree": 0}, "mean_difference": 1.2, "mean_absolute_difference_as_percent_of_the_mean_size": 4.2, "mean_absolute_difference_in_changes_between_members_as_percent_of_their_mean_size": 14.8}, "ωB97M-V in C-PCM against ωB97M-V": {"on_each_member's_sign": {"agree": 4, "disagree": 0}, "on_each_pair's_order": {"agree": 6, "disagree": 0}, "mean_difference": 9.95, "mean_absolute_difference_as_percent_of_the_mean_size": 18.4, "mean_absolute_difference_in_changes_between_members_as_percent_of_their_mean_size": 13.6}, "CCSD(T) against ωB97M-V": {"on_each_member's_sign": {"agree": 2, "disagree": 0}, "on_each_pair's_order": {"agree": 1, "disagree": 0}, "mean_difference": 10.8, "mean_absolute_difference_as_percent_of_the_mean_size": 28.5, "mean_absolute_difference_in_changes_between_members_as_percent_of_their_mean_size": 43.4}}}, {"quantity": "the free energy of the whole reaction with the neutral reagent, between separate molecules with no explicit water at 25 °C, in kJ/mol", "methods_and_checks": ["Each cluster is a free molecule, whose name gives the bond that breaks after a dash, or as atoms 1 and 2 of its SMILES, and one step's rate isn't a film's etch rate. The functionals' values are def2-TZVPD single points by PySCF 2.15.1, in SMD water unless another continuum is named, on B3LYP-D4's structures, which a learned potential proposed, and with B3LYP-D4's vibrations. Any CCSD(T) is Psi4 1.11's DLPNO, with MP2's correction to the basis limit and ωB97M-V's solvation. The separate reactants are the cluster alone, and the etchant with its waters, each at 1 mol/L but for water, which is pure.", "Against eight measured equilibria, ωB97M-V's net reactions are 28 kJ/mol (109%) too favourable for the four in which HF replaces a borate's OH, and 6 (47%) off on average for the rest."], "members": [{"member": "Si(OH)₃–OSiH₃", "ωB97M-V": 4.7, "PBE0-D3(BJ)": 5.0, "r²SCAN-D4": 3.9, "LC-ωPBE-D3(BJ)": 6.6, "CCSD(T)": 7.1, "ωB97M-V in C-PCM": 5.4}, {"member": "Si(OH)₂F–OSiH₃", "ωB97M-V": 3.5, "PBE0-D3(BJ)": 3.8, "r²SCAN-D4": 2.5, "LC-ωPBE-D3(BJ)": 5.3, "CCSD(T)": 6.0, "ωB97M-V in C-PCM": 4.3}, {"member": "Si(OH)F₂–OSiH₃", "ωB97M-V": 1.2, "PBE0-D3(BJ)": 1.5, "r²SCAN-D4": 0.1, "LC-ωPBE-D3(BJ)": 3.1, "CCSD(T)": 3.9, "ωB97M-V in C-PCM": 1.9}, {"member": "SiF₃–OSiH₃", "ωB97M-V": 1.5, "PBE0-D3(BJ)": 1.7, "r²SCAN-D4": 0.1, "LC-ωPBE-D3(BJ)": 3.7, "CCSD(T)": 4.0, "ωB97M-V in C-PCM": 2.2}], "agreement": {"margin": 4.0, "all methods": {"on_each_member's_sign": {"agree": 0, "disagree": 0, "too_close_to_tell": 4}, "on_each_pair's_order": {"agree": 0, "disagree": 0, "too_close_to_tell": 6}}, "PBE0-D3(BJ) against ωB97M-V": {"on_each_member's_sign": {"agree": 1, "disagree": 0, "too_close_to_tell": 3}, "on_each_pair's_order": {"agree": 0, "disagree": 0, "too_close_to_tell": 6}, "mean_difference": 0.275, "mean_absolute_difference_as_percent_of_the_mean_size": null, "mean_absolute_difference_in_changes_between_members_as_percent_of_their_mean_size": null}, "r²SCAN-D4 against ωB97M-V": {"on_each_member's_sign": {"agree": 0, "disagree": 0, "too_close_to_tell": 4}, "on_each_pair's_order": {"agree": 0, "disagree": 0, "too_close_to_tell": 6}, "mean_difference": -1.07, "mean_absolute_difference_as_percent_of_the_mean_size": null, "mean_absolute_difference_in_changes_between_members_as_percent_of_their_mean_size": null}, "LC-ωPBE-D3(BJ) against ωB97M-V": {"on_each_member's_sign": {"agree": 1, "disagree": 0, "too_close_to_tell": 3}, "on_each_pair's_order": {"agree": 0, "disagree": 0, "too_close_to_tell": 6}, "mean_difference": 1.95, "mean_absolute_difference_as_percent_of_the_mean_size": null, "mean_absolute_difference_in_changes_between_members_as_percent_of_their_mean_size": null}, "CCSD(T) against ωB97M-V": {"on_each_member's_sign": {"agree": 1, "disagree": 0, "too_close_to_tell": 3}, "on_each_pair's_order": {"agree": 0, "disagree": 0, "too_close_to_tell": 6}, "mean_difference": 2.52, "mean_absolute_difference_as_percent_of_the_mean_size": null, "mean_absolute_difference_in_changes_between_members_as_percent_of_their_mean_size": null}, "ωB97M-V in C-PCM against ωB97M-V": {"on_each_member's_sign": {"agree": 1, "disagree": 0, "too_close_to_tell": 3}, "on_each_pair's_order": {"agree": 0, "disagree": 0, "too_close_to_tell": 6}, "mean_difference": 0.725, "mean_absolute_difference_as_percent_of_the_mean_size": null, "mean_absolute_difference_in_changes_between_members_as_percent_of_their_mean_size": null}}}]}